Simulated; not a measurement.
{"formula": "Ba4Ir2Ga3", "space_group": "C2/m", "property": "Mössbauer parameters", "of": {"nucleus": "193Ir"}, "method": {"name": "r²SCAN", "program": "dft", "known_error": "These runs use the DFT code's usual PAW data, as the ground state did."}, "notes": ["The hyperfine field rests on the calculated magnetic order, leaves out its orbital and dipolar parts, which can be as large, and isn't given as a value. It has hardly been tested at this nucleus, and may be several times off.", "Spin–orbit coupling is left out, which can move the gradients at and beside Ir. In our tests it moved some heavy elements' by next to nothing, and Bi's in Bi₂Se₃ by over half.", "The gradients are those of the magnetic state, whose order, uneven filling of the orbitals or slight distortion can give a site a gradient or an asymmetry that the structure's symmetry forbids."], "caution": "The crystal's structure or ground state is in some doubt; see the notes after the results.", "structure": {"cell": {"a": 17.213, "b": 4.103, "c": 8.025, "beta": 110.91}, "sites": [["Ba", "4i", 0.2252, 0, 0.1832], ["Ba", "4i", 0.4208, 0, 0.5927], ["Ir", "4i", 0.4256, 0, 0.0611], ["Ga", "2a", 0, 0, 0], ["Ga", "4i", 0.0956, 0, 0.7713]], "relaxed_in": "r²SCAN", "starting_structure": "a calculated one from the Alexandria database"}, "values": {"sites": {"Ir": {"isomer_shift_mm_per_s": 0.56, "quadrupole_splitting_mm_per_s": 4.25, "Vzz_1e21_V_per_m2": 26.5, "asymmetry": 0.51, "Vzz_axis": "at 75° to its shortest bond (to Ga)", "contact_hyperfine_field_T": null}}}, "ground_state": {"method": "r²SCAN", "program": "dft", "energy_above_hull_meV_per_atom": 55, "magnetic_order": "ferromagnetic", "kind_of_order_is_decided_in_this_method": false}, "notes_on_the_results": {"notes": ["The parameters are for atoms at rest. Velocities are for the γ ray of 73 keV. The splitting has the sign of eQVzz, for the ground level's tabulated quadrupole moment Q of +751 mb (Stone, IAEA, INDC(NDS)-0833, 2021).", "At Ir the calculation gives a contact hyperfine field of +2.0 T, counted as positive along the crystal's net spin moment.", "The isomer shift is against Ir metal, from the density at the nucleus by a straight line that is fitted to the measured shifts of 7 sites. So few sites make the known error itself unsure, and five of them are complex ions, which we calculated in salts of our own choice.", "The remaining notes are on the crystal's structure and ground state.", "The magnetic order is undecided, since no order with opposed spins was tried. DFT often gives a metal weak moments that the real one lacks, so this one's may not be real."]}, "run_times": {"this_property": ["r²SCAN single point with electric field gradients (9 atoms, 1,440 k-points, spin-polarised): 7.6 min on 16 vCPUs (Intel Xeon).", "r²SCAN single point with electric field gradients on a coarser k-mesh as a check (9 atoms, 768 k-points, spin-polarised): 1.8 min on 16 vCPUs (Intel Xeon).", "Together these used 2.5 vCPU-hours."]}}